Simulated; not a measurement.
{"formula": "Rb2ThS3", "space_group": "C2/m", "property": "band gap", "method": {"name": "HSE06, without phonons or spin–orbit coupling, but for the values that name the coupling", "program": "dft", "known_error": "In our tests on 150 semiconductors to which it gave 1 to 4 eV, HSE06 missed the measured gap by 0.3 eV on average, and was up to about 1 eV too narrow in ionic ones."}, "notes": ["The change that spin–orbit coupling makes to the gap is from HSE06 made self-consistent with it.", "Coordinates of k are in the reciprocal axes of the conventional cell."], "structure": {"cell": {"a": 7.518, "b": 12.974, "c": 8.018, "beta": 108.35}, "sites": [["Rb", "2a", 0, 0, 0], ["Rb", "2d", 0, 0.5, 0.5], ["Rb", "4g", 0, 0.3479, 0], ["Th", "4h", 0, 0.1679, 0.5], ["S", "4i", 0.1908, 0, 0.7004], ["S", "8j", 0.2404, 0.1896, 0.2942]], "relaxed_in": "r²SCAN+rVV10", "starting_structure": "a calculated one from the Alexandria database"}, "values": {"band_gap_eV": 3.83, "gap_type": "indirect", "valence_top_at": "Γ", "conduction_bottom_at": "zone-boundary point k = (0, 1, 0)", "least_direct_gap_eV": 3.97, "least_direct_gap_at": "zone-boundary point k = (0, 1, 0)", "band_gap_with_spin_orbit_eV": 3.81, "least_direct_gap_with_spin_orbit_eV": 3.93}, "ground_state": {"method": "r²SCAN+rVV10", "program": "dft", "energy_above_hull_meV_per_atom": 0, "band_gap_eV": 3.24, "band_gap_with_spin_orbit_eV": 3.22, "magnetic_order": "none"}, "run_times": {"this_property": ["HSE06 single point with band energies, 2 runs (12 atoms, 18 k-points): 16 s (bands at 1 k-point) and 18 s (bands at 5 k-points) on 16 vCPUs (Intel Xeon).", "HSE06+SOC single point with band energies (12 atoms, 18 k-points, bands at 1 k-point): 2.3 min on 16 vCPUs (Intel Xeon).", "Together these used 46 vCPU-minutes."]}}